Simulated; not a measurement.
{"formula": "IrSbSe", "space_group": "P2_13", "property": "quasiparticle band gap", "method": {"name": "G₀W₀ from r²SCAN, without phonons or spin–orbit coupling, but for the values that name the coupling", "program": "dft", "known_error": "In our tests on nine compounds of Fe, Co, Ni, Ru or Pt without moments, whose gaps are under 3 eV, G₀W₀ from r²SCAN missed the measured gap by 0.25 eV on average, and was usually too wide."}, "notes": ["For the gap with spin–orbit coupling, each band edge is moved as the coupling moves it in r²SCAN.", "The DFT code gives the quasiparticle levels, and our own scripts extrapolate them in plane waves and k-points and interpolate them onto a denser mesh of k-points.", "Coordinates of k are in the reciprocal axes of the conventional cell."], "values": {"band_gap_eV": 1.77, "gap_type": "indirect", "valence_top_at": "near k = (0.38, 0.35, 0)", "conduction_bottom_at": "Γ", "least_direct_gap_eV": 1.98, "least_direct_gap_at": "near k = (0.33, 0.29, 0)", "numerical_error_eV": 0.07, "quasiparticle_weight_at_valence_top": 0.78, "quasiparticle_weight_at_conduction_bottom": 0.8, "gap_between_the_same_states_in_r²SCAN_eV": 1.54, "gap_between_the_same_states_with_bare_exchange_eV": 7.0, "band_gap_with_spin_orbit_eV": 1.67, "least_direct_gap_with_spin_orbit_eV": 1.89}, "structure": {"cell": {"a": 6.229}, "sites": [["Ir", "4a", 0.254, 0.254, 0.254], ["Sb", "4a", 0.626, 0.626, 0.626], ["Se", "4a", 0.8703, 0.8703, 0.8703]], "relaxed_in": "r²SCAN", "starting_structure": "a calculated one from the Materials Project"}, "ground_state": {"method": "r²SCAN", "program": "dft", "energy_above_hull_meV_per_atom": 0, "band_gap_eV": 1.48, "band_gap_with_spin_orbit_eV": 1.41, "magnetic_order": "none"}, "notes_on_the_results": {"notes": ["In r²SCAN the conduction-band bottom lies elsewhere, at a point near k = (0.45, 0.45, 0.45). G₀W₀ puts the band there 0.10 eV above its own bottom.", "On 64 k-points, with the screening and the empty bands cut off at 100 eV, G₀W₀'s gap is an unconverged 1.57 eV. Extrapolating the mesh, from 32 and 64 points, changes that by 0.00 eV. Extrapolating the basis, by runs with harder PAW files and cutoffs of up to 260 eV on a coarser mesh, and by a remainder that is fitted to higher cutoffs in small cells, changes it by +0.20 eV. An edge lies between the mesh's points, where the correction is interpolated. The numerical error is about ±0.07 eV, mostly from the basis."]}, "run_times": {"this_property": ["G₀W₀@r²SCAN quasiparticle energies with their ground state, 3 runs (12 atoms): from 16 s (32 k-points, 645 bands, 100 eV screening cutoff) to 55 s (4×4×4 k-mesh, 645 bands, 100 eV screening cutoff) on 16 vCPUs (AMD EPYC), summing to 1.7 min.", "G₀W₀@r²SCAN quasiparticle energies with their ground state, 3 runs (12 atoms, 2 k-points): from 11 s (645 bands, 100 eV screening cutoff) to 35 s (1,299 bands, 165 eV screening cutoff) on 4 vCPUs (AMD EPYC), summing to 66 s.", "r²SCAN single point with band energies, 2 runs (12 atoms, 54 k-points): 6 s (bands at 5 k-points) and 11 s (bands at 7 k-points) on 4 vCPUs (Intel Xeon 6975P-C).", "r²SCAN+SOC single point with band energies (12 atoms, 54 k-points, with a search for the band edges over many further k-points): 1.9 min on 4 vCPUs (Intel Xeon Platinum 8375C).", "Together these used 41 vCPU-minutes."]}}